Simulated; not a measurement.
{"formula": "Tl2MnGeTe4", "space_group": "I-42m", "property": "electric field gradients and quadrupole couplings", "method": {"name": "r²SCAN+rVV10", "program": "dft", "known_error": "In our tests on 74 crystals, none a known magnet or with a U, 83 quadrupole couplings lay typically 10% from the measured ones, but small ones can be far off, and in four salts with nearly degenerate d orbitals Fe's Mössbauer splittings were mostly 1.6 to 3 times too large."}, "notes": ["The gradients are for atoms at rest. Vzz is the tensor's principal value of largest size. A coupling is the size of eQVzz/h, for the isotope's tabulated quadrupole moment Q (Stone, IAEA, INDC(NDS)-0833, 2021).", "Spin–orbit coupling is left out, which can move the gradients at and beside Tl and Te. In our tests it moved some heavy elements' by next to nothing, and Bi's in Bi₂Se₃ by over half.", "We haven't compared a gradient at Tl with measurement, so the known error doesn't cover it.", "The gradients are those of the magnetic state, whose order, uneven filling of the orbitals or slight distortion can give a site a gradient or an asymmetry that the structure's symmetry forbids. Where it makes a site's atoms differ, the largest is given. An NQR line leaves out the hyperfine field of that order, which would split it.", "The remaining notes are on the crystal's structure and ground state.", "Without a U, the gap in r²SCAN+rVV10 of a compound with moments on an open d shell can be several times too narrow.", "With spin–orbit coupling a gap in r²SCAN+rVV10 is usually too narrow, so it needn't be nearer the real one than the gap without.", "r²SCAN+rVV10 can choose the wrong magnetic order, or give one to a crystal that really has none."], "caution": "The crystal's structure or ground state is in some doubt; see the notes after the results.", "structure": {"cell": {"a": 8.46, "c": 6.931}, "sites": [["Tl", "4c", 0, 0.5, 0], ["Mn", "2a", 0, 0, 0], ["Ge", "2b", 0, 0, 0.5], ["Te", "8i", 0.1711, 0.1711, 0.265]], "relaxed_in": "r²SCAN+rVV10", "starting_structure": "a measured one from the Crystallography Open Database"}, "values": {"sites": {"Tl": {"Vzz_1e21_V_per_m2": -4.98, "asymmetry": 0.19}, "Mn": {"Vzz_1e21_V_per_m2": -1.42, "asymmetry": 0.0, "Vzz_axis": "along c", "isotope": "55Mn", "quadrupole_coupling_size_MHz": 11.4, "highest_NQR_line_MHz": 3.41}, "Ge": {"Vzz_1e21_V_per_m2": 0.86, "asymmetry": 0.01, "isotope": "73Ge", "quadrupole_coupling_size_MHz": 4.05, "highest_NQR_line_MHz": 0.676}, "Te": {"Vzz_1e21_V_per_m2": 46.9, "asymmetry": 0.07}}}, "ground_state": {"method": "r²SCAN+rVV10", "program": "dft", "energy_above_hull_meV_per_atom": 0, "magnetic_order": "antiferromagnetic"}, "notes_on_the_results": {"notes": ["By Löwdin's projections, Mn's d orbitals hold 5.37 electrons, and dxy + dx²−y² − (dxz + dyz)/2 − dz² is −0.03, with z along the axis of Vzz. These counts move charge from anions to cations, so they compare only between sites with like neighbours, and to about 0.03 electron. A positive imbalance makes Vzz more positive, but uneven p orbitals, which aren't counted, often outweigh it.", "The remaining notes are on the crystal's structure and ground state.", "A non-collinear magnetic order, of which none was calculated, is likely to be lower.", "In its magnetic order, a distortion shifts atoms by up to 0.02 Å, which is averaged out in the structure that is given."]}, "run_times": {"this_property": ["r²SCAN+rVV10 single point with electric field gradients (16 atoms, 108 k-points, spin-polarised): 37 s on 16 vCPUs (AMD EPYC).", "r²SCAN+rVV10 single point (16 atoms, 108 k-points, spin-polarised): 72 s on 16 vCPUs (AMD EPYC).", "Together these used 29 vCPU-minutes."]}}